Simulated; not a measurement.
{"formula": "NbN", "space_group": "I4_1md", "property": "surface energy and band edges", "of": {"face": "(1 0 1)", "terminations": ["N, with Nb at 0.93 Å beneath it as cut", "N, with Nb at 0.47 Å beneath it as cut"]}, "method": {"name": "r²SCAN on a slab, with HSE06 for the band edges that are marked so", "program": "dft", "known_error": "In our tests on ten faces, ionisation energies were on average 0.4 eV off in HSE06 and 0.8 in r²SCAN, and up to 1.1 and 1.7 too low (MgO), and seven faces' affinities 0.3 and 0.4 eV off on average, and up to 0.9 and 1.2; the surface energy is untested."}, "notes": ["The band edges given are the crystal's own.", "The surface stress is rough: in our test on one face of a metal, it went from 0.8 to 1.9 N/m with the mesh and the thickness.", "The cut breaks 32.1 Nb–N (2.22 to 2.26 Å) and 19.3 Nb–Nb (2.90 to 2.96 Å) bonds per nm², for the two new faces together.", "The slab's two sides differ, so its energy and stress are their means, and any pair of numbers is in the order of the terminations.", "The slab is bare and stoichiometric. A learned potential (PET-OMat) chose its cut and starting positions, from which r²SCAN relaxed it, with its middle held. A reconstruction may have been missed."], "caution": "Some of these results are doubtful; see the notes after them.", "values": {"mean_surface_energy_J_per_m2": 3.04, "ionisation_energy_eV": [4.62, 4.77], "electron_affinity_eV": [4.11, 4.26], "ionisation_energy_hse06_eV": [4.64, 4.93], "electron_affinity_hse06_eV": [3.8, 4.09], "work_function_eV": [4.65, 4.8], "mean_tensile_surface_stress_averaged_over_directions_N_per_m": 1.5, "outer_atoms_move_out_from_slab_middle_A": [{"N": -0.26}, {"N": -0.19}]}, "measured": ["Measured on NbN (phase not stated): work function 3.92 eV."], "structure": {"cell": {"a": 2.904, "c": 10.308}, "sites": [["Nb", "4a", 0, 0, 0], ["N", "4a", 0, 0, 0.4184]], "relaxed_in": "r²SCAN", "starting_structure": "a calculated one from the Alexandria database", "slab": {"atoms": 32, "thickness_A": 22.4, "surface_cell": {"a": 2.9, "b": 5.55, "gamma": 105.2}}}, "ground_state": {"method": "r²SCAN", "program": "dft", "energy_above_hull_meV_per_atom": 40, "magnetic_order": "none"}, "notes_on_the_results": {"notes": ["The slab has no gap, because its faces have states of their own or charge passes between them. Moments or a larger reconstruction could open a gap and lower the energy.", "HSE06 was run on a mesh that is coarse for a slab with no gap, so its band edges are less sure.", "The remaining notes are on the crystal's structure and ground state.", "The crystal lies 40 meV per atom above another structure of this formula, one built by analogy with a form of TaN, in space group P-62m.", "Another structure of this formula, one from the Materials Project in space group P-6m2, lies 34 meV per atom below the crystal.", "At its size, the gap in r²SCAN is typically 20 to 40% too narrow, by our tests, and can be under half the real one."]}, "run_times": {"this_property": ["The learned potential PET-OMat, first guess at the structure, which DFT may not use (4 atoms): 11 s on 4 vCPUs (AMD EPYC).", "The learned potential PET-OMat, screening and relaxations of candidate slabs, 3 runs (at most 128 atoms): from 35 s (1 face) to 2.1 min (12 faces) on 16 vCPUs (AMD EPYC), summing to 3.5 min.", "r²SCAN single point, 10 runs: from 15 s (12 atoms, 49 k-points, cell with vacuum) to 1.7 min (4 atoms, 4,560 k-points) on 4 vCPUs (Intel Xeon), summing to 8.6 min.", "r²SCAN single point, 11 runs (cell with vacuum): from 17 s (24 atoms, 28 k-points) to 2.9 min (40 atoms, 152 k-points) on 16 vCPUs, summing to 12 min.", "r²SCAN relaxation in a fixed cell (12 atoms, 64 k-points, cell with vacuum, 5 steps): 41 s on 4 vCPUs (Intel Xeon).", "r²SCAN relaxation in a fixed cell, 8 runs (cell with vacuum): from 10 s (12 atoms, 169 k-points, 3 steps) to 94 s (40 atoms, 78 k-points, 6 steps) on 16 vCPUs, summing to 6.3 min.", "HSE06 single point with band energies (4 atoms, 486 k-points, bands at 4 k-points): 11 s on 16 vCPUs (AMD EPYC).", "HSE06 single point (4 atoms, 486 k-points): 11 s on 16 vCPUs (AMD EPYC).", "r²SCAN single point with band energies, 2 runs (4 atoms, bands at 1 k-point): 6 s (486 k-points) and 6 s (512 k-points) on 4 vCPUs (Intel Xeon).", "HSE06 single point, 3 runs (cell with vacuum): from 29 s (12 atoms, 49 k-points) to 69 s (24 atoms, 28 k-points) on 16 vCPUs, summing to 2.5 min.", "Together these used 7.4 vCPU-hours.", "These runs were for 3 cuts of its faces together."]}}